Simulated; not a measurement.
{"formula": "KSbSeS", "space_group": "P-1", "property": "refractive index and optical absorption", "method": {"name": "r²SCAN+rVV10 by independent particles, moved to HSE06's gap, without excitons, local fields, phonons or spin–orbit coupling", "program": "dft", "known_error": "In our tests on 54 crystals with direct gaps over 1.2 eV, it missed the refractive index measured below the gap by 3% on average, while Abbe numbers were about a quarter too high, and absorption near the edge was often only half the measured."}, "notes": ["If p, d or f levels of Sb form a band edge, spin–orbit coupling mixes them, which can brighten a weak or forbidden transition, though not one that parity forbids, and can shrink the spread between polarisations.", "The onsets share the error of HSE06's gap. In our tests on 150 semiconductors to which it gave 1 to 4 eV, HSE06 missed the measured gap by 0.3 eV on average, and was up to about 1 eV too narrow in ionic ones.", "Coordinates of k are in the reciprocal axes of the conventional cell.", "The remaining notes are on the crystal's structure and ground state.", "The gap in r²SCAN+rVV10 is typically 20 to 30% too narrow, by our tests."], "caution": "Some of these results are doubtful; see the notes after them.", "values": {"refractive_index_at_long_wavelengths": 2.54, "electronic_permittivity": 6.43, "refractive_index_at_589_nm": 2.96, "refractive_index_at_589_nm_by_polarisation": {"at 18° from b": 2.37, "at 32° from a": 2.99, "at 10° from c": 3.42}, "birefringence_at_long_wavelengths": 0.648, "birefringence_at_589_nm": 1.048, "abbe_number": null, "onset_of_direct_absorption_at_1_per_μm_eV": 2.11, "onset_above_band_gap_eV": 0.19, "onset_of_direct_absorption_at_10_per_μm_eV": 2.71, "direct_absorption_at_589_nm_per_μm": 0.93, "efficiency_of_an_ideal_solar_cell_0.5_μm_thick_by_direct_absorption_percent": 18.0}, "structure": {"cell": {"a": 6.284, "b": 6.502, "c": 7.036, "alpha": 113.87, "beta": 109.34, "gamma": 91.69}, "sites": [["K", "2i", 0.1473, 0.3618, 0.257], ["Sb", "2i", 0.4114, 0.0974, 0.7657], ["Se", "2i", 0.1994, 0.8737, 0.2813], ["S", "2i", 0.3668, 0.7281, 0.7743]], "relaxed_in": "r²SCAN+rVV10", "starting_structure": "a calculated one, made by putting other elements into a structure from the Materials Project or the Crystallography Open Database and relaxing it with the learned potential PET-OMat"}, "ground_state": {"method": "r²SCAN+rVV10", "program": "dft", "energy_above_hull_meV_per_atom": 3, "magnetic_order": "none"}, "notes_on_the_results": {"notes": ["Every transition is moved up by 0.43 eV, which makes the least direct gap 2.07 eV, as in HSE06. The band gap in HSE06 is 1.92 eV, and without phonons nothing is absorbed between the two.", "The transition across r²SCAN+rVV10's least direct gap, at a point near k = (0.48, −0.52, 0.16), is weak: its Kane energy 2|p|²/m is 0.52 eV, as a mean over polarisations. The first transition at that point whose mean Kane energy is 1 eV or more lies 0.93 eV higher.", "Some polarisation reaches 1 per μm at 2.07 eV, and at 2.59 eV all of them do, a spread of 0.52 eV. The first polarisation lies at 33° from a and the last at 55° from b, 82° apart.", "Up to 9 eV, the mean ε₂, smoothed by 0.1 eV, has peaks of 9.5 at 3.5 eV, 8.4 at 4.6 eV and 4.8 at 8.4 eV.", "Light of 589 nm lies above the direct gap, so the index there is the real part of a complex one, which we haven't tested and which can change fast with the wavelength. The mean index rises by 0.3345 from 656 to 486 nm, for an Abbe number of 5.9, which doesn't count, since the crystal absorbs at or near those wavelengths.", "Sunlight (AM1.5G) offers 16.4 mA/cm² above the band gap of 1.92 eV, of which a film 500 nm thick on a mirror, with no reflection at its front, absorbs 12.1 by direct transitions. With only the radiative loss of a perfect absorber with that gap, a film's efficiency would be 18.0%.", "Spin–orbit coupling, which is left out, narrows the least direct gap by 0.10 eV, and may move the onsets by as much."]}, "run_times": {"this_property": ["HSE06 single point with band energies (8 atoms, 64 k-points, bands at 5 k-points): 29 s on 16 vCPUs (AMD EPYC).", "r²SCAN+rVV10 single point with independent-particle optics (8 atoms, 80 k-points, 90 bands, k·p interpolation between the k-points): 1.8 min on 4 vCPUs (Intel Xeon).", "r²SCAN+rVV10 single point with independent-particle optics (8 atoms, 80 k-points, 1 k-point for the optics, 16 empty bands): 56 s on 4 vCPUs (Intel Xeon).", "Together these used 19 vCPU-minutes."]}}